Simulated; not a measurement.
{"formula": "BiMgS2Br", "space_group": "C2/m", "property": "effective masses", "method": {"name": "r²SCAN without spin–orbit coupling or phonons, as the bare bands' conductivity masses, averaged over each edge's carriers at 300 K", "program": "The DFT code and BoltzTraP2 26.3.1", "known_error": "Without spin–orbit coupling, masses in compounds of Tl, Pb, Bi, Po or At can be far off, and in our tests on two lead chalcogenides were about four times the measured ones or more."}, "notes": ["A carrier's mass is the harmonic mean over directions.", "The distance to the next band is the least at one k-point, among the states within 0.1 eV of the edge.", "Spin–orbit coupling on its heavy atoms can change the masses markedly.", "Coordinates of k are in the reciprocal axes of the conventional cell.", "The remaining notes are on the crystal's structure and ground state.", "Without spin–orbit coupling, the gap in r²SCAN of a compound of Pb, Bi or Po can be far wider than the real one, as it is in PbTe and Bi₂Te₃.", "With spin–orbit coupling a gap in r²SCAN is usually too narrow, so it needn't be nearer the real one than the gap without."], "values": {"electron_mass_mₑ": 0.46, "electron_masses_by_direction_mₑ": {"along b": 0.21, "along c": 0.65, "along a": 3.3}, "electron_density_of_states_mass_mₑ": 0.81, "effective_density_of_conduction_states_at_300_K_per_cm3": 1.8e+19, "conduction_bottom_at": "zone-boundary point k = (1, 0, 0)", "distance_to_the_next_conduction_band_eV": 0.45, "hole_mass_mₑ": 1.7, "hole_masses_by_direction_mₑ": {"along b": 1.4, "along a": 1.7, "normal to the ab plane": 2.3}, "hole_density_of_states_mass_mₑ": 2.4, "effective_density_of_valence_states_at_300_K_per_cm3": 9.6e+19, "valence_top_at": "zone-boundary point k = (0, 0, 0.5)", "distance_to_the_next_valence_band_eV": 0.05}, "structure": {"cell": {"a": 12.755, "b": 3.929, "c": 9.615, "beta": 91.4}, "sites": [["Bi", "4i", 0.2886, 0, 0.1961], ["Mg", "2a", 0, 0, 0], ["Mg", "2c", 0, 0, 0.5], ["S", "4i", 0.0718, 0, 0.755], ["S", "4i", 0.3625, 0, 0.9475], ["Br", "4i", 0.3666, 0, 0.5636]], "relaxed_in": "r²SCAN", "starting_structure": "a calculated one, made by putting other elements into a structure from the Materials Project or the Crystallography Open Database and relaxing it with the learned potential PET-OMat"}, "ground_state": {"method": "r²SCAN", "program": "dft", "energy_above_hull_meV_per_atom": 0, "magnetic_order": "none"}, "run_times": {"this_property": ["r²SCAN single point with band energies (10 atoms, 40 k-points, bands at 69 k-points): 14 s on 4 vCPUs (Intel Xeon).", "r²SCAN single point with band energies, 4 runs (10 atoms, 40 k-points): from 8 s (bands at 284 k-points) to 48 s (bands at 320 k-points) on 16 vCPUs, summing to 79 s.", "BoltzTraP2, band interpolation and Boltzmann transport (10 atoms, 7 bands, 586 irreducible k-points): 6 s on 4 vCPUs (Intel Xeon).", "Together these used 22 vCPU-minutes."]}}